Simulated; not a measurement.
{"formula": "NaFe3Al6Si6O21(BO3)3F", "space_group": "R3m", "property": "relaxed structure and formation energy", "method": {"name": "r²SCAN+U (U = 2.5 eV on Fe)", "program": "dft", "known_error": "On oxides and halides with a U in our tests, it missed measured formation enthalpies by 0.03 eV per atom and volumes by 1% on average. Its competing phases and elements may have used one too. Put on one zero, their energies agreed within 0.13 meV per atom in nine of ten, but about one magnetic run in fifty ended in another state."}, "notes": ["A learned potential took the relaxation's first steps, and DFT finished it. No distortion of lower symmetry was looked for, except any that an order of spins or orbitals brings, so the crystal may be unstable against one.", "The hull is built from a list of measured and predicted phases of these elements, in the same method. Most of those were relaxed by a learned potential and then loosely by DFT, which in a few left the potential's cell as it was.", "The energies of the metals with a U, and of O₂, F₂ and Cl₂, each have a shift that is fitted to measured formation enthalpies.", "In our tests on fluorides of Cr and Co, the method favoured the metal's higher valence by about 0.2 eV per metal atom, which bears on the energy above the hull.", "A label such as O1 counts that element's sites, in the structure's order.", "Our list of phases has no other structure of this formula, so none was compared.", "In our tests on oxides, the gap in r²SCAN with a U missed measured ones by 0.5 eV on average, and was about as often too wide as too narrow.", "r²SCAN+U can choose the wrong magnetic order, or give one to a crystal that really has none."], "caution": "Some of these results are doubtful; see the notes after them.", "values": {"formation_energy_eV_per_atom": -2.923, "energy_above_hull_meV_per_atom": 14, "band_gap_eV": 2.72, "gap_is_direct": false, "least_direct_gap_eV": 2.8, "density_g_per_cm3": 3.34, "volume_Å3_per_atom": 10.48, "magnetic_order": "ferrimagnetic", "kind_of_order_is_decided_in_this_method": false, "net_moment_μB_per_formula_unit": 5.0, "dimensions_of_bonding": 3, "is_polar": true, "nearest_neighbours_Å": {"B–O": 1.37, "Si–O": 1.61, "Al–O": 1.88, "Fe–O": 1.9, "Fe–F": 2.2, "Na–O": 2.55}, "neighbours": {"Na": "9 O (3 at 2.55, 3 at 2.67 and 3 at 2.77 Å)", "Fe": "5 O (1 at 1.90, 2 at 2.02 and 2 at 2.03 Å) and 1 F at 2.20 Å [FeO₅F octahedron, uneven bonds, angles 78 to 109°]", "Al": "6 O at 1.88 to 1.98 Å [AlO₆ octahedron, angles 76 to 100°]", "Si": "4 O (2 at 1.61 and 2 at 1.63 Å) [SiO₄ tetrahedron, angles 103 to 112°]", "B": "3 O (2 at 1.37 and 1 at 1.39 Å)", "O1 and O3": "2 Si at 1.63 Å (136 to 140° apart) and 1 Na at 2.67 to 2.77 Å", "O2": "2 Al at 1.89 Å and 1 Fe at 1.90 Å", "O4": "1 B at 1.39 Å, 2 Fe at 2.03 Å and 1 Na at 2.55 Å", "O5": "1 Si at 1.61 Å, 1 Al at 1.92 Å and 1 Fe at 2.02 Å", "O6": "1 Si at 1.61 Å and 2 Al at 1.88 and 1.98 Å", "O7": "1 B at 1.37 Å and 2 Al at 1.89 and 1.93 Å", "F": "3 Fe at 2.20 Å"}, "shortest_distances_of_other_pairs_Å": {"Fe–Al": 2.83, "Al–Al": 2.98, "Si–Si": 3.02, "Al–Si": 3.12, "Fe–Si": 3.24, "Fe–Fe": 3.27, "Na–Si": 3.42, "Na–Fe": 3.44}, "lowest_mixture_of_other_formulas": [{"formula": "NaAlSi3O8", "space_group": "P-1", "share_of_atoms": 0.26, "formation_energy_eV_per_atom": -3.105, "structure_is_from": "the Materials Project"}, {"formula": "Al16Si2B6O37", "space_group": "C2/m", "share_of_atoms": 0.229, "formation_energy_eV_per_atom": -3.216, "structure_is_from": "OQMD"}, {"formula": "Al6(BO3)5F3", "space_group": "P6_3/m", "share_of_atoms": 0.193, "formation_energy_eV_per_atom": -3.201, "structure_is_from": "the Materials Project"}, {"formula": "SiO2", "space_group": "P3_221", "share_of_atoms": 0.158, "formation_energy_eV_per_atom": -3.12, "structure_is_from": "the Materials Project"}, {"formula": "Fe2O3", "space_group": "R-3c", "share_of_atoms": 0.14, "formation_energy_eV_per_atom": -1.703, "structure_is_from": "the Materials Project"}, {"formula": "FeBO3", "space_group": "R-3c", "share_of_atoms": 0.021, "formation_energy_eV_per_atom": -2.195, "structure_is_from": "the Materials Project"}], "energy_above_that_mixture_meV_per_atom": 14}, "measured": ["Measured: density 3.31 g/cm³ (buergerite).", "Measured: density 3.3 g/cm³ (buergerite (tourmaline), average for natural mineral).", "Measured: volume 10.45 Å³/atom (diffraction)."], "structure": {"cell": {"a": 15.879, "c": 7.199}, "sites": [["Na", "3a", 0, 0, 0.0031], ["Fe", "9b", 0.0687, 0.9313, 0.604], ["Al", "18c", 0.0338, 0.4076, 0.2804], ["Si", "18c", 0.0007, 0.1919, 0.2194], ["B", "9b", 0.2226, 0.7774, 0.4327], ["O", "9b", 0.0907, 0.9093, 0.1373], ["O", "9b", 0.1335, 0.8665, 0.6949], ["O", "9b", 0.2393, 0.7607, 0.8092], ["O", "9b", 0.2726, 0.7274, 0.403], ["O", "18c", 0.0047, 0.1939, 0.4434], ["O", "18c", 0.0465, 0.3808, 0.8091], ["O", "18c", 0.1235, 0.3967, 0.4448], ["F", "3a", 0, 0, 0.4463]], "relaxed_in": "r²SCAN+U (U = 2.5 eV on Fe)", "before_relaxation": {"source": "a calculated one from the Materials Project", "space_group": "R3m", "cell": {"a": 16.023, "c": 7.318}, "sites": [["Na", "3a", 0, 0, 0], ["Fe", "9b", 0.0686, 0.9314, 0.6007], ["Al", "18c", 0.0335, 0.4077, 0.2804], ["Si", "18c", 0.0007, 0.192, 0.2211], ["B", "9b", 0.2225, 0.7775, 0.431], ["O", "9b", 0.0913, 0.9087, 0.1394], ["O", "9b", 0.1333, 0.8667, 0.6931], ["O", "9b", 0.2401, 0.7599, 0.8118], ["O", "9b", 0.2722, 0.7278, 0.4004], ["O", "18c", 0.0047, 0.1943, 0.4436], ["O", "18c", 0.0471, 0.3802, 0.81], ["O", "18c", 0.1235, 0.3966, 0.4441], ["F", "3a", 0, 0, 0.4486]]}}, "notes_on_the_results": {"notes": ["Through its 9 O, Na shares edges with 3 Fe and 6 Si, and corners with 3 B. Through its 5 O and 1 F, Fe shares edges with 1 Na, 2 Fe and 2 Al, and corners with 2 Si and 2 B. Through its 6 O, Al shares edges with 1 Fe and 2 Al, and corners with 1 Al (Al–O–Al 134°), 3 Si and 2 B. Through its 4 O, Si shares an edge with 1 Na, and corners with 1 Fe, 3 Al and 2 Si (Si–O–Si 136 to 140°). Through its 3 O, B shares corners with 1 Na, 2 Fe and 4 Al.", "The formation energy is relative to bcc Na, Fe's fitted energy, fcc Al, diamond Si, α-rhombohedral B, O₂'s fitted energy and F₂'s fitted energy.", "The relaxed crystal is itself among the listed phases, one from the Materials Project, and the Materials Project or the COD lists a sample in its space group.", "The magnetic order is undecided, since the lowest states are too close to rank with confidence.", "A non-collinear magnetic order, of which none was calculated, is likely to be lower.", "Occupations of the d shells' natural orbitals, out of 1 for each spin, with U = 2.5 eV on Fe: Fe, majority 1.00 × 3, 0.99 × 2 and minority 0.28, 0.24, 0.12, 0.07 × 2.", "The band gap runs from the top of the valence bands at a point near k = (0, 0.35, 0.47) in the majority spin to the bottom of the conduction bands at the zone-boundary point k = (0, 1, 0.5) in the other. At their nearest, the two edges' k-points lie 0.30 Å⁻¹ apart. The least direct gap within one spin lies at a point near k = (0, 0.35, 0.47). Here k is in the reciprocal axes of the conventional cell."]}, "run_times": {"relaxation_and_ground_state": ["The learned potential PET-OMat, first guess at the structure, which DFT may not use (50 atoms): 11 s on 4 vCPUs (Intel Xeon).", "r²SCAN+U single point, 15 runs (spin-polarised): from 20 s (50 atoms, 28 k-points, light settings) to 4.6 min (100 atoms, 64 k-points) on 16 vCPUs (AMD EPYC), summing to 14 min.", "r²SCAN+U single point (50 atoms, 28 k-points, light settings): 32 s on 4 vCPUs (AMD EPYC).", "r²SCAN+U relaxation, 3 runs (spin-polarised): from 37 s (50 atoms, 28 k-points, 6 steps) to 78 s (100 atoms, 12 k-points, 5 steps) on 16 vCPUs (AMD EPYC), summing to 3.0 min.", "r²SCAN+U single point with band energies, 2 runs (50 atoms, 128 k-points, spin-polarised): 2.3 min (bands at 28 k-points) and 3.2 min (bands at 71 k-points) on 16 vCPUs (AMD EPYC).", "Together these used 6.1 vCPU-hours."]}}